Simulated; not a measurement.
{"formula": "BaNi3Ge2", "space_group": "C2/m", "property": "orbital make-up of the electronic states", "method": {"name": "r²SCAN, with Löwdin's projections of the states", "program": "our DFT code", "known_error": "In our tests on 61 crystals, our DFT code and VASP agreed within 0.05 eV on a centre and 1 point on a share nine times in ten, but another choice of orbitals often changes a share by 10 to 60% of itself, and typically moves a centre by 0.1 eV, or by 0.3 for an early metal's d and 0.7 for a metal's p."}, "notes": ["Our DFT code projects the states on free atoms' orbitals, made orthogonal by Löwdin's method, and our own script averages over energy, so counts and shares are approximate.", "A shell's centre is the mean energy of the middle 80% of its filled states, over all its element's atoms, and its marks are the means around their 10% and 90% points. Its count includes its share of the bonds, so a formally empty shell has one too.", "Energies are from the Fermi level, and states are counted down to −12 eV, or −17 for Ba 5p, Ge 4s and Ge 4p. A shell may have gaps between its marks, so its centre is a mean and needn't be a level. Weight in a distant band can pull a mark far out, and the centre too.", "Densities of states are of both spins, and are converged to about 5%, except beside narrow peaks and in dips. Those at the Fermi level are averaged over about 0.1 eV, so beside a steep edge they take in its tail.", "The rest of the states lies in shells that aren't named, such as most elements' outer s, or in no orbital, as between the atoms. Most metals' empty p shells aren't projected on, so their neighbours' counts and shares take in part of that weight.", "The empty d shell of Ba is projected on for the shares, and not for the counts.", "The d shell of Ba is wide enough to take in part of the neighbours' states, so its weight at the Fermi level can be too high.", "These states are calculated without spin–orbit coupling, which would split Ba 5p."], "caution": "The crystal's structure or ground state is in some doubt; see the notes after the results.", "values": {"filled_shells": {"Ba 5p": {"electrons_per_atom": 5.9, "centre_eV": -13.74, "lower_mark_eV": -14.2, "upper_mark_eV": -12.9}, "Ni 3d": {"electrons_per_atom": 8.9, "centre_eV": -1.96, "lower_mark_eV": -3.6, "upper_mark_eV": -0.8}, "Ge 4s": {"electrons_per_atom": 1.6, "centre_eV": -8.91, "lower_mark_eV": -10.4, "upper_mark_eV": -4.3}, "Ge 4p": {"electrons_per_atom": 3.4, "centre_eV": -3.15, "lower_mark_eV": -5.7, "upper_mark_eV": -0.8}}, "states_at_the_fermi_level_per_eV_per_atom": 0.61, "mean_states_per_eV_per_atom_in_ranges_from_the_fermi_level": {"−1.5 to 0 eV": 1.28, "−0.3 to 0 eV": 0.67, "0 to 0.3 eV": 0.66, "0 to 1.5 eV": 0.53}, "shares_at_the_fermi_level_percent": {"Ni 3d": 51, "Ge 4p": 26, "Ba 5d": 13, "Ge 4s": 2, "the rest": 9}, "states_at_the_fermi_level_per_eV_per_atom_of_its_element": {"Ba 5d": 0.48, "Ni 3d": 0.62, "Ge 4s": 0.03, "Ge 4p": 0.47}}, "structure": {"cell": {"a": 15.202, "b": 3.93, "c": 7.951, "beta": 113.27}, "sites": [["Ba", "4i", 0.1436, 0, 0.0612], ["Ni", "4i", 0.042, 0, 0.3991], ["Ni", "4i", 0.3116, 0, 0.5428], ["Ni", "4i", 0.416, 0, 0.3741], ["Ge", "4i", 0.185, 0, 0.65], ["Ge", "4i", 0.4728, 0, 0.7561]], "relaxed_in": "r²SCAN", "starting_structure": "a calculated one from the Alexandria database"}, "ground_state": {"method": "r²SCAN", "program": "our DFT code", "energy_above_hull_meV_per_atom": 61, "magnetic_order": "none"}, "notes_on_the_results": {"notes": ["Within 1.5 eV of the Fermi level the density of states, per eV and atom and averaged over about 0.1 eV, is highest (2.23) at −1.25 eV. Within 1.5 eV of the Fermi level it is lowest (0.39) at +1.15 eV.", "The remaining notes are on the crystal's structure and ground state.", "Another structure of this formula, one built by analogy with a form of SrNi₃Ge₂, in space group P6_3/mmc, lies 38 meV per atom below the crystal."]}, "run_times": {"this_property": ["Our DFT code, r²SCAN single point with density of states, 2 runs (12 atoms, 405 k-points, 2,601-point k-mesh for the density of states): 2.2 min each on 16 vCPUs (Intel Xeon).", "Of these, the runs added for the analysis of the shells (methods run: r²SCAN) used 35 vCPU-minutes.", "Of these, the runs added for the analysis of the Fermi level (methods run: r²SCAN) used 36 vCPU-minutes.", "A calculation may also rest on runs that weren't added for it."]}}